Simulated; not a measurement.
{"formula": "Ni5Rh3", "space_group": "I-4m2", "property": "magnetic ground state among collinear orders", "method": {"name": "r²SCAN", "program": "dft", "known_error": "On metals of V to Ni other than oxides and halides in our tests, it told rightly whether a magnet has a net moment or is an antiferromagnet in 82 of 96, made strong magnets' net moments 14% too large on average, and gave moments to 13 of 22 that have no magnetic order. Its competing phases and elements may have used any of our builds. Put on one zero, their energies agreed within 0.13 meV per atom in nine of ten, but about one magnetic run in fifty ended in another state."}, "notes": ["The moments are spins alone, and a site's is that within a sphere whose radius is about 0.4 of its atom's shortest bond.", "A label such as Ni1 counts that element's sites, in the structure's order.", "Moments that are too large can reverse the polarisation's sign, as they do in iron.", "In our tests r²SCAN made most magnetic metals' net moments too large, a few by over half. A weak moment can be several times too large, and even a large one may not be real."], "caution": "Some of these results are doubtful; see the notes after them.", "structure": {"cell": {"a": 3.623, "c": 14.662}, "sites": [["Ni", "2a", 0, 0, 0], ["Ni", "4e", 0, 0, 0.2484], ["Ni", "4f", 0, 0.5, 0.1303], ["Rh", "2b", 0, 0, 0.5], ["Rh", "4f", 0, 0.5, 0.6275]], "relaxed_in": "r²SCAN", "starting_structure": "a calculated one from the Alexandria database"}, "values": {"magnetic_order": "ferromagnetic", "kind_of_order_is_decided_in_this_method": true, "net_moment_μB_per_formula_unit": 7.55, "magnetisation_T": 0.91, "site_moments_μB": {"Ni1": 1.0, "Ni2": 1.02, "Ni3": 1.02, "Rh1": 1.0, "Rh2": 0.95}, "spin_polarisation_at_fermi_level_percent": -55, "list_of_orders": [{"order": "parallel spins", "energy_meV_per_magnetic_atom": 0}, {"order": "spins opposed in none of the Ni2–Ni3 pairs at 2.51 Å, all at 2.54 Å, all of the Ni2–Ni2 pairs at 2.56 Å and none of the Ni1–Ni2 pairs at 3.64 Å (0.8 μB on Ni and 0.7 μB on Rh)", "energy_meV_per_magnetic_atom": 54}, {"order": "spins opposed in half of the Ni2–Ni3 pairs at 2.51 Å, half at 2.54 Å, half of the Ni2–Ni2 pairs at 2.56 Å and all of the Ni1–Ni2 pairs at 3.64 Å (0.3 to 0.7 μB on Ni and no moment on Rh)", "energy_meV_per_magnetic_atom": 71}]}, "ground_state": {"method": "r²SCAN", "program": "dft", "energy_above_hull_meV_per_atom": 17}, "notes_on_the_results": {"notes": ["By their coarse meshes of k-points, the list's energies can be several meV off.", "The polarisation is averaged over about 0.1 eV, and is negative since it favours the minority spin.", "This is the lowest state found from 41 collinear starts. The list's distances and energies, per Ni or Rh atom, are from rougher runs with fewer k-points, on the structure relaxed from parallel spins. With the two compared states relaxed and with the full k-points, the best other state lies 52 meV per Ni or Rh atom higher. The list leaves out further states, from +71 up.", "The ground state leaves out spin–orbit coupling, which is strong on Rh, and can change or remove the moments, and with them the order and any gap."]}}